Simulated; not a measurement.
{"formula": "Fe2O2(TeO3)", "space_group": "P2_1/c", "property": "refractive index and optical absorption", "method": {"name": "r²SCAN+U by independent particles, moved to HSE06's gap, without excitons, local fields, phonons or spin–orbit coupling", "program": "dft", "known_error": "We have no test on magnets, and in our tests on 54 other crystals with direct gaps over 1.2 eV, it missed the refractive index measured below the gap by 3% on average."}, "notes": ["In a magnet one shift for all transitions is crude, and those within an ion's own shell, which colour many such crystals, are missing. If p, d or f levels of Te form a band edge, spin–orbit coupling mixes them, which can brighten a weak or forbidden transition, though not one that parity forbids.", "The onsets share the error of HSE06's gap. In our tests on 44 magnetic insulators of 3d metals, HSE06 missed the measured gap, mostly an edge of absorption, by 0.7 eV on average, and was usually too wide.", "Coordinates of k are in the reciprocal axes of the conventional cell.", "The remaining notes are on the crystal's structure and ground state.", "In our tests on oxides, the gap in r²SCAN with a U missed measured ones by 0.5 eV on average, and was about as often too wide as too narrow.", "r²SCAN+U can choose the wrong magnetic order, or give one to a crystal that really has none."], "values": {"refractive_index_at_long_wavelengths": 2.2, "electronic_permittivity": 4.83, "refractive_index_at_589_nm": 2.3, "refractive_index_at_589_nm_by_polarisation": {"along b": 2.28, "perpendicular to the bc plane": 2.29, "along c": 2.34}, "birefringence_at_long_wavelengths": 0.058, "birefringence_at_589_nm": 0.059, "abbe_number": 15, "onset_of_direct_absorption_at_1_per_μm_eV": 3.56, "onset_above_band_gap_eV": 0.16, "onset_of_direct_absorption_at_10_per_μm_eV": 3.65, "direct_absorption_at_589_nm_per_μm": 0, "efficiency_of_an_ideal_solar_cell_0.5_μm_thick_by_direct_absorption_percent": 1.0}, "structure": {"cell": {"a": 7.699, "b": 4.955, "c": 10.878, "beta": 103.07}, "sites": [["Fe", "4e", 0.0322, 0.0634, 0.3675], ["Fe", "4e", 0.1838, 0.04, 0.0928], ["Te", "4e", 0.3582, 0.5513, 0.3359], ["O", "4e", 0.0519, 0.7505, 0.4847], ["O", "4e", 0.0945, 0.625, 0.7308], ["O", "4e", 0.2321, 0.1056, 0.6851], ["O", "4e", 0.2594, 0.2078, 0.9362], ["O", "4e", 0.4233, 0.6293, 0.6576]], "relaxed_in": "r²SCAN+U (U = 2.5 eV on Fe)", "starting_structure": "a calculated one from the Materials Project"}, "ground_state": {"method": "r²SCAN+U", "program": "dft", "energy_above_hull_meV_per_atom": 1, "magnetic_order": "antiferromagnetic"}, "notes_on_the_results": {"notes": ["Every transition is moved up by 0.99 eV, which makes the least direct gap 3.56 eV, as in HSE06. The band gap in HSE06 is 3.41 eV, and without phonons nothing is absorbed between the two.", "The transition across r²SCAN+U's least direct gap, at a point near k = (0.37, 0.5, −0.39), is weak: its Kane energy 2|p|²/m is 0.06 eV, as a mean over polarisations. That is summed over the 2 transitions within about 0.03 eV of the lowest. The first transition at that point whose mean Kane energy is 1 eV or more lies 2.15 eV higher. But absorption is strong just above that gap, so the transition across the least direct gap doesn't describe the edge.", "The polarisations' onsets lie close together: their spread, from where one reaches 1 per μm to where all do, is 0.03 eV.", "Up to 11 eV, the mean ε₂, smoothed, has a peak of 6.2 at 6.3 eV."]}, "run_times": {"this_property": ["HSE06 single point with band energies (32 atoms, 18 k-points, bands at 8 k-points, spin-polarised): 4.3 min on 16 vCPUs (AMD EPYC).", "r²SCAN+U single point with independent-particle optics, 2 runs (32 atoms, 96 k-points, spin-polarised): 2.4 min (1 k-point for the optics, 89 empty bands) and 46 min (130 empty bands) on 16 vCPUs (AMD EPYC).", "Together these used 14 vCPU-hours."]}}